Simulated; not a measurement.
{"material": "amorphous Si₅₆Mg₄₄ oxide", "family": "silicate glasses and oxynitrides", "design": {"base": "Si", "second": "Mg", "second_percent": 44, "third": null, "third_percent": 0, "fourth": null, "fourth_percent": 0, "nitrogen": 0}, "nominal_atomic_percent": {"Mg": 17.19, "O": 60.94, "Si": 21.88}, "method": "One cell of this glass, which learned potentials quenched from the melt and DFT then relaxed. One cell's values scatter about the glass's. Springs kept the hot anions from pairing. So fast a quench leaves more disorder than a real glass has, and the composition may really crystallise or unmix. VASP then calculated the cells in r²SCAN+rVV10 at one k-point, without spin. A cell counts as relaxed if no force is over 0.15 eV/Å. A learned potential proposes how the ions follow a strain or a field, and directions in which it slides are pinned. That can leave one cell's modulus a fifth too high. The moduli are Voigt's averages, an upper bound. Neighbours are counted within 1.32 times the cation's usual distance to its three nearest anions, and their means are over the cations. The mean bond length averages each kind of bond's median. The formation energy is from the elements' crystals and molecules, whose runs had their own cutoff and k-meshes, with no correction. The electrons' responses are plain r²SCAN's. The spectrum is of independent electrons on a finer mesh, with the empty bands raised by HSE06's shift. Tauc's line is fitted where α is 30,000 to 200,000 per cm, and no gap is given where it ends well below the cells' lowest transitions. The index is at 633 nm, from ε∞ in a finite field, with that spectrum's dispersion.", "check_against_measurements": {"summary": "Against measurements on dense films and bulk glasses of oxides and oxynitrides, this method's mean error, and its root-mean-square error in a change, were: density 1% low and 5% (45 cases); Young's modulus 18% low and 21% (29 cases); index 1% high and 3% (34 cases); dielectric constant κ 3% low and 37% (76 cases); Tauc gap 13% low and 23% (31 cases, and 1 with no value). Over amorphous materials of all sorts, they were 1% high and 2% for 50 bond lengths, and 1% high and 13% for 53 coordination numbers. No formation energy or thermal conductivity was compared.", "properties": {"density": {"bar": "met", "least_change_taken_as_resolved": "12%"}, "Young's modulus": {"bar": "missed, with an error in a change of 21% (23% among films), against a bar of 11% and 64% for predicting no change", "least_change_taken_as_resolved": "26%"}, "refractive index": {"bar": "missed, with an error in a change of 4.1% among films, against a bar of 3.5% and 19% for predicting no change", "least_change_taken_as_resolved": "7%"}, "dielectric constant κ": {"bar": "missed, with an error in a change of 37% (45% among films), against a bar of 15% and 90% for predicting no change", "least_change_taken_as_resolved": "57%"}, "Tauc gap": {"bar": "missed, with an error in a change of 23%, against a bar of 9% and 39% for predicting no change", "least_change_taken_as_resolved": "26%"}, "mean bond length": {"bar": "missed, with an error in a change of 2.7% among films, against a bar of 2% and 22% for predicting no change", "least_change_taken_as_resolved": "4%"}, "mean coordination number": {"bar": "missed, with an error in a change of 13% (15% among films), against a bar of 10% and 69% for predicting no change", "least_change_taken_as_resolved": "17%"}}}, "atoms_in_the_cell": {"Mg": 17, "O": 61, "Si": 22}, "density_g_per_cm3": 2.601, "youngs_modulus_gpa": 86.8, "mean_coordination": 4.282, "mean_bond_length_angstrom": 1.812, "formation_energy_ev_per_atom": -2.982, "bulk_modulus_gpa": 71.446, "shear_modulus_gpa": 33.448, "failures": [], "structure_from_the_learned_potential": {"cubic_cell_side_angstrom": 10.874, "positions_angstrom": {"Mg": [[7.581, 5.453, 3.607], [5.511, 10.13, 7.53], [1.677, 9.84, 3.096], [2.104, 2.11, 8.5], [2.303, 2.798, 1.517], [7.042, 4.083, 0.806], [7.834, 2.205, 8.002], [10.011, 9.631, 1.956], [5.453, 1.44, 1.806], [7.066, 2.702, 4.507], [0.773, 10.141, 5.94], [2.259, 9.794, 8.41], [10.569, 3.166, 9.927], [3.789, 0.153, 4.658], [6.834, 9.712, 10.794], [9.912, 3.43, 2.46], [6.271, 6.973, 0.691]], "O": [[5.101, 2.9, 5.165], [6.97, 0.67, 0.675], [1.422, 8.075, 9.711], [3.334, 6.926, 5.739], [7.879, 5.773, 1.574], [4.622, 4.502, 9.248], [0.396, 0.081, 4.151], [6.386, 0.994, 3.513], [4.275, 0.194, 0.785], [0.881, 3.706, 8.459], [3.044, 0.453, 9.275], [0.717, 2.486, 2.736], [1.525, 6.73, 1.245], [8.904, 9.365, 0.361], [9.703, 1.85, 8.579], [6.965, 6.831, 4.705], [2.46, 1.552, 4.509], [9.778, 6.901, 0.088], [4.789, 0.623, 6.294], [5.845, 2.65, 7.691], [5.416, 5.239, 0.686], [2.882, 4.208, 0.422], [10.751, 2.437, 5.19], [7.315, 0.294, 7.663], [2.546, 9.471, 5.201], [0.291, 8.377, 2.906], [3.328, 2.738, 7.242], [8.709, 0.172, 2.56], [7.434, 8.98, 6.331], [10.09, 4.584, 6.543], [7.164, 9.239, 3.707], [3.684, 9.991, 2.94], [4.9, 2.079, 10.168], [7.327, 7.792, 10.125], [1.538, 6.308, 3.921], [1.09, 0.649, 7.437], [3.831, 8.984, 7.481], [0.454, 6.22, 8.098], [1.187, 1.979, 10.712], [1.765, 4.909, 6.162], [9.699, 1.302, 0.44], [9.834, 4.26, 0.546], [8.922, 4.024, 4.109], [3.537, 6.61, 10.385], [9.748, 10.429, 7.089], [8.194, 2.789, 6.155], [5.106, 8.786, 5.268], [4.13, 2.689, 2.553], [0.945, 8.734, 7.323], [2.942, 8.83, 0.748], [9.716, 8.199, 8.843], [7.107, 3.396, 9.756], [8.281, 0.251, 5.121], [5.554, 8.758, 1.228], [5.489, 10.335, 9.481], [10.298, 5.869, 2.487], [0.757, 10.572, 1.346], [3.579, 4.796, 4.159], [0.115, 10.67, 9.604], [8.055, 2.692, 1.877], [6.157, 4.133, 3.345]], "Si": [[0.732, 6.857, 2.66], [0.636, 4.807, 7.324], [9.447, 5.718, 1.089], [0.912, 1.653, 4.163], [6.657, 8.329, 4.998], [4.629, 2.205, 6.597], [9.529, 3.453, 5.538], [4.181, 9.554, 1.488], [10.534, 0.531, 8.188], [8.329, 1.219, 1.288], [8.195, 10.417, 6.588], [2.562, 5.708, 5.026], [3.616, 8.495, 5.962], [0.329, 0.633, 0.137], [2.326, 7.5, 0.072], [4.039, 5.069, 10.686], [5.595, 3.228, 9.206], [0.364, 7.769, 8.444], [8.908, 8.083, 10.244], [4.646, 3.665, 3.747], [4.43, 0.516, 10.036], [7.56, 10.795, 3.722]]}}, "structure_relaxed_by_dft": {"cubic_cell_side_angstrom": 10.862, "positions_angstrom": {"Mg": [[7.571, 5.436, 3.596], [5.495, 10.124, 7.539], [1.681, 9.842, 3.108], [2.103, 2.118, 8.507], [2.303, 2.783, 1.508], [7.038, 4.084, 0.798], [7.822, 2.196, 7.997], [10.007, 9.631, 1.968], [5.445, 1.442, 1.802], [7.062, 2.693, 4.504], [0.776, 10.141, 5.931], [2.253, 9.805, 8.393], [10.555, 3.169, 9.919], [3.811, 0.153, 4.639], [6.829, 9.698, 10.777], [9.897, 3.414, 2.444], [6.26, 6.97, 0.682]], "O": [[5.098, 2.884, 5.157], [6.954, 0.663, 0.671], [1.402, 8.066, 9.707], [3.331, 6.916, 5.743], [7.872, 5.771, 1.567], [4.611, 4.5, 9.229], [0.38, 0.084, 4.149], [6.363, 0.984, 3.507], [4.261, 0.2, 0.794], [0.878, 3.704, 8.451], [3.041, 0.463, 9.267], [0.719, 2.488, 2.732], [1.528, 6.726, 1.252], [8.902, 9.365, 0.364], [9.689, 1.847, 8.572], [6.957, 6.806, 4.699], [2.465, 1.534, 4.497], [9.777, 6.9, 0.083], [4.78, 0.615, 6.292], [5.838, 2.636, 7.683], [5.407, 5.232, 0.682], [2.868, 4.203, 0.417], [10.751, 2.441, 5.195], [7.305, 0.276, 7.671], [2.548, 9.466, 5.193], [0.295, 8.377, 2.913], [3.322, 2.742, 7.244], [8.696, 0.182, 2.557], [7.448, 8.953, 6.314], [10.069, 4.586, 6.536], [7.161, 9.217, 3.696], [3.687, 9.963, 2.944], [4.906, 2.083, 10.165], [7.32, 7.785, 10.112], [1.544, 6.299, 3.919], [1.1, 0.652, 7.434], [3.823, 8.983, 7.48], [0.45, 6.219, 8.081], [1.19, 1.982, 10.691], [1.757, 4.893, 6.149], [9.692, 1.308, 0.439], [9.824, 4.255, 0.544], [8.911, 4.004, 4.097], [3.525, 6.604, 10.362], [9.741, 10.418, 7.077], [8.184, 2.774, 6.151], [5.106, 8.776, 5.265], [4.12, 2.68, 2.543], [0.951, 8.735, 7.311], [2.939, 8.829, 0.732], [9.698, 8.2, 8.822], [7.106, 3.403, 9.743], [8.26, 0.251, 5.118], [5.554, 8.749, 1.222], [5.476, 10.319, 9.48], [10.285, 5.867, 2.489], [0.765, 10.57, 1.355], [3.581, 4.788, 4.16], [0.119, 10.655, 9.593], [8.039, 2.693, 1.869], [6.153, 4.117, 3.338]], "Si": [[0.731, 6.854, 2.666], [0.631, 4.804, 7.314], [9.443, 5.719, 1.085], [0.911, 1.652, 4.158], [6.654, 8.308, 4.99], [4.619, 2.2, 6.592], [9.518, 3.445, 5.534], [4.177, 9.541, 1.485], [10.525, 0.53, 8.176], [8.316, 1.218, 1.279], [8.186, 10.397, 6.584], [2.563, 5.699, 5.025], [3.612, 8.486, 5.959], [0.334, 0.634, 0.137], [2.317, 7.496, 0.069], [4.028, 5.065, 10.668], [5.59, 3.23, 9.192], [0.361, 7.768, 8.429], [8.902, 8.082, 10.228], [4.639, 3.652, 3.741], [4.424, 0.522, 10.035], [7.545, 10.777, 3.716]]}}, "run_times": ["melt and quench on the learned potential PET-MAD-S 1.6, 4 runs (100 to 102 atoms): 5,545 to 8,483 s each on 4 vCPUs (AMD EPYC).", "r²SCAN+rVV10 relaxation in VASP, 6 runs (100 to 102 atoms): 176 to 380 s each on 16 vCPUs (AMD EPYC, Intel Xeon).", "r²SCAN response to a field in VASP, 4 runs (100 to 102 atoms): 660 to 956 s each on 16 vCPUs (AMD EPYC).", "r²SCAN+rVV10 force constants in VASP, 4 runs (100 to 102 atoms): 433 to 696 s each on 16 vCPUs (AMD EPYC, Intel Xeon).", "r²SCAN+rVV10 elastic constants in VASP, 6 runs (100 to 102 atoms): 615 to 2,282 s each on 16 vCPUs (AMD EPYC, Intel Xeon).", "HSE06 levels in VASP, 4 runs (100 to 102 atoms): 110 to 140 s each on 16 vCPUs (AMD EPYC, Intel Xeon).", "r²SCAN optical spectrum in VASP, 4 runs (100 to 102 atoms): 346 to 612 s each on 16 vCPUs (AMD EPYC, Intel Xeon).", "melt and quench on the learned potential PET-MAD-S 1.6 (with VASP's single points, to correct its pressure), 2 runs (100 atoms): 5,163 to 6,474 s each on 4 vCPUs (AMD EPYC, Intel Xeon)."]}